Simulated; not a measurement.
{"material": "amorphous Ba₀.₆Al₀.₄O₁.₂ on GaN", "family": "amorphous insulators on GaN and silicon carbide", "design": {"channel": "GaN", "host": "Ba", "guest": "Al", "share": 0.4, "nitrogen": 0}, "what": "one cell of amorphous Ba₀.₆Al₀.₄O₁.₂", "formula": "Al18Ba27O54", "method": "Quenched from the melt with the learned potential PET-MAD, which also gave the vibrations, and relaxed with its cell in r²SCAN (our DFT code). The gap with vibrations is from one snapshot, so its difference from the gap at rest is noisy. A gap is at Γ. It passes over one filled level for every 20 anions, and up to as many empty ones that are spread over fewer than ten atoms. Our DFT code is version 0.2.0, and VASP is version 6.6.1, in our patched build r10. PET-MAD gives forces in two ways, as the gradient of its energy and by a quicker direct prediction, which needn't agree with it. This cell was quenched with the gradient, and the glasses in the method's own check against measurements with the direct forces. The optical permittivity is from r²SCAN in VASP.", "check_against_measurements": {"summary": "Barriers for holes were compared with 18 photoemission values from three groups, mostly of simple oxides on GaN. A change of insulator within one group's values was 0.63 eV off, against 1.03 eV for predicting no change, but among the metal oxides alone it was hardly better than predicting no change. Barriers for electrons failed the same check (1.6 eV off, no better than no change), and oxynitrides, the interface's own dipole and the other properties are unchecked.", "properties": {"barrier for holes": {"bar": "missed, with an error in a change of 0.63 eV, where 0.5 was allowed and predicting no change gives 1.03", "least_change_taken_as_resolved": "0.65 eV"}}, "failed": {"barrier for electrons": "an error in a change of 1.63 eV, against a bar of 0.50 and 1.60 for predicting no change"}}, "known_limit": "Against 12 measured cases on GaN and SiC, ten of this method's conduction edges were within about 0.8 eV, as often high as low. MgO's was about 3 eV too low, and that of an oxide of Al and Ti 1.5 eV too high. So a change in the barrier for electrons between insulators was no better than predicting none.", "caveats": ["By our own rule, a cell is partly crystallised if its cations' strongest Bragg peak is over half a perfect crystal's. Glassy ones have 0.15 to 0.4 of it, and some lie between.", "The hybrid's gaps of these glasses can miss those of real films by about 2 eV either way. Silica's is 9.9 eV against a measured 8.9 (Afanas'ev and Stesmans, 2000), and MgO's barriers on GaN are 2.3 eV for holes and 0.1 for electrons, against a measured 1.2 and 2.8 (Supardan and colleagues, 2019)."], "quench_ps": 13.8, "partly_crystallised": false, "density_g_cm3": 4.672, "optical_permittivity_zz": 3.183, "gap_ev": {"r2scan": 3.762, "hse06": 4.681, "dielectric_dependent_pbe0": 5.965, "dielectric_dependent_pbe0_with_vibrations": 5.929}, "cations": {"Al": {"anions_around": 4.0, "median_bond_angstrom": 1.764}, "Ba": {"anions_around": 5.741, "median_bond_angstrom": 2.734}}, "largest_force_left_ev_angstrom": 0.042, "structure_from_learned_potential": {"lattice_angstrom": [[12.152, 0.0, 0.0], [0.0, 12.152, 0.0], [0.0, 0.0, 12.152]], "sites_fractional": [["O", 0.5622, 0.1917, 0.0007], ["Ba", 0.1432, 0.7993, 0.8123], ["O", 0.2023, 0.6396, 0.2471], ["O", 0.6893, 0.3763, 0.5677], ["Ba", 0.3175, 0.7961, 0.0501], ["Ba", 0.8586, 0.8512, 0.2771], ["O", 0.4256, 0.9781, 0.5537], ["Ba", 0.5333, 0.1179, 0.1923], ["O", 0.6388, 0.8349, 0.3811], ["O", 0.7424, 0.228, 0.3952], ["Al", 0.8278, 0.181, 0.2857], ["O", 0.1284, 0.4982, 0.7261], ["Ba", 0.3214, 0.3014, 0.3832], ["O", 0.9014, 0.4363, 0.7292], ["O", 0.0568, 0.9905, 0.0404], ["Al", 0.8142, 0.3636, 0.0697], ["Al", 0.0369, 0.853, 0.0785], ["Al", 0.0194, 0.0902, 0.4385], ["O", 0.2641, 0.4274, 0.2141], ["Al", 0.326, 0.5584, 0.2546], ["O", 0.9606, 0.667, 0.7656], ["O", 0.9013, 0.4662, 0.3577], ["Ba", 0.5036, 0.5488, 0.9847], ["Al", 0.2876, 0.3183, 0.1128], ["O", 0.0968, 0.7423, 0.0063], ["O", 0.5295, 0.3213, 0.4061], ["Ba", 0.8296, 0.0365, 0.0131], ["O", 0.7608, 0.8051, 0.5845], ["O", 0.0804, 0.9766, 0.7094], ["Ba", 0.7486, 0.5977, 0.6894], ["Ba", 0.7433, 0.0111, 0.4778], ["O", 0.6086, 0.9597, 0.6979], ["Al", 0.2634, 0.5681, 0.7512], ["O", 0.3404, 0.2081, 0.1915], ["O", 0.5745, 0.6765, 0.5624], ["O", 0.8414, 0.9794, 0.6923], ["Ba", 0.0346, 0.3636, 0.2311], ["O", 0.7854, 0.2743, 0.9576], ["O", 0.9764, 0.1341, 0.5735], ["Ba", 0.2381, 0.0886, 0.6131], ["Ba", 0.4488, 0.7933, 0.7039], ["Al", 0.9062, 0.5939, 0.4205], ["Al", 0.6406, 0.7924, 0.9355], ["O", 0.9449, 0.1467, 0.8147], ["O", 0.1926, 0.2641, 0.7516], ["O", 0.4993, 0.7752, 0.9061], ["Ba", 0.4924, 0.4886, 0.5477], ["O", 0.269, 0.6813, 0.6641], ["Al", 0.9612, 0.0609, 0.7007], ["Ba", 0.1596, 0.0921, 0.902], ["O", 0.412, 0.9321, 0.2], ["O", 0.7748, 0.057, 0.2373], ["O", 0.2893, 0.933, 0.8947], ["Ba", 0.1701, 0.5378, 0.0351], ["O", 0.1544, 0.2833, 0.0608], ["O", 0.6755, 0.6807, 0.0205], ["O", 0.9626, 0.185, 0.3423], ["Ba", 0.6962, 0.443, 0.3004], ["Al", 0.9911, 0.5459, 0.6982], ["O", 0.2871, 0.608, 0.8844], ["O", 0.8945, 0.8333, 0.079], ["O", 0.7683, 0.6417, 0.4228], ["Al", 0.1996, 0.3766, 0.6659], ["O", 0.0918, 0.8496, 0.213], ["O", 0.9273, 0.4505, 0.0508], ["Ba", 0.1885, 0.5862, 0.4896], ["O", 0.9957, 0.6916, 0.3618], ["Al", 0.7343, 0.8849, 0.7065], ["Ba", 0.8772, 0.6565, 0.9709], ["O", 0.1908, 0.7929, 0.4251], ["Ba", 0.9272, 0.3378, 0.5246], ["O", 0.3657, 0.5322, 0.391], ["O", 0.6066, 0.1527, 0.5689], ["Ba", 0.1914, 0.0477, 0.2149], ["Ba", 0.0096, 0.3268, 0.8805], ["O", 0.6005, 0.377, 0.8545], ["Al", 0.5167, 0.0567, 0.6337], ["O", 0.9624, 0.5746, 0.5563], ["Ba", 0.402, 0.2995, 0.8356], ["O", 0.8349, 0.2878, 0.1894], ["O", 0.4226, 0.6267, 0.1703], ["O", 0.4361, 0.1211, 0.7326], ["O", 0.6728, 0.4066, 0.0832], ["O", 0.7217, 0.7881, 0.8136], ["Ba", 0.0005, 0.8214, 0.5631], ["Al", 0.6399, 0.3089, 0.976], ["Ba", 0.4877, 0.0099, 0.9072], ["Al", 0.6357, 0.2678, 0.4861], ["O", 0.1667, 0.3641, 0.5286], ["Al", 0.1224, 0.7462, 0.3069], ["Ba", 0.7398, 0.2559, 0.7433], ["O", 0.1629, 0.0973, 0.4168], ["O", 0.3575, 0.3913, 0.0124], ["O", 0.6503, 0.9165, 0.0112], ["Ba", 0.3911, 0.8499, 0.399], ["Al", 0.6772, 0.7403, 0.4821], ["O", 0.3283, 0.4507, 0.6892], ["Ba", 0.5801, 0.7902, 0.1806], ["O", 0.9508, 0.9637, 0.4252]]}, "structure_after_r2scan": {"lattice_angstrom": [[11.847, -0.363, -0.006], [-0.363, 11.985, 0.344], [-0.006, 0.344, 12.682]], "sites_fractional": [["O", 0.5679, 0.2037, 0.9744], ["Ba", 0.1732, 0.8149, 0.8293], ["O", 0.186, 0.6258, 0.2374], ["O", 0.6755, 0.324, 0.5685], ["Ba", 0.3076, 0.828, 0.0981], ["Ba", 0.8705, 0.8455, 0.2983], ["O", 0.3968, 0.959, 0.6075], ["Ba", 0.5282, 0.1441, 0.1731], ["O", 0.6307, 0.8246, 0.4011], ["O", 0.7485, 0.2176, 0.392], ["Al", 0.8357, 0.1783, 0.2885], ["O", 0.1199, 0.4845, 0.7169], ["Ba", 0.3197, 0.2961, 0.3685], ["O", 0.8845, 0.4231, 0.7218], ["O", 0.0318, 0.9961, 0.0486], ["Al", 0.8233, 0.3668, 0.0742], ["Al", 0.0225, 0.853, 0.0855], ["Al", 0.0315, 0.0944, 0.4472], ["O", 0.2669, 0.428, 0.1966], ["Al", 0.32, 0.5604, 0.2465], ["O", 0.9559, 0.6515, 0.7654], ["O", 0.9024, 0.4662, 0.3684], ["Ba", 0.4717, 0.5624, 0.9836], ["Al", 0.2737, 0.3151, 0.1072], ["O", 0.0808, 0.7552, 0.0068], ["O", 0.5384, 0.3191, 0.3814], ["Ba", 0.8222, 0.044, 0.0296], ["O", 0.7621, 0.7894, 0.5902], ["O", 0.0908, 0.9899, 0.7287], ["Ba", 0.7247, 0.5716, 0.7265], ["Ba", 0.7466, 0.9984, 0.4784], ["O", 0.6225, 0.9551, 0.6757], ["Al", 0.2459, 0.5751, 0.751], ["O", 0.3274, 0.2033, 0.1857], ["O", 0.5837, 0.6362, 0.5699], ["O", 0.8581, 0.9636, 0.6829], ["Ba", 0.0384, 0.3883, 0.24], ["O", 0.7968, 0.2878, 0.9614], ["O", 0.9937, 0.1368, 0.5749], ["Ba", 0.241, 0.1085, 0.6178], ["Ba", 0.4581, 0.7692, 0.6854], ["Al", 0.9122, 0.5935, 0.4276], ["Al", 0.6299, 0.7932, 0.9243], ["O", 0.9303, 0.1521, 0.801], ["O", 0.2037, 0.2637, 0.7605], ["O", 0.4889, 0.7808, 0.8812], ["Ba", 0.4827, 0.4577, 0.5359], ["O", 0.2443, 0.6938, 0.666], ["Al", 0.9682, 0.0644, 0.7024], ["Ba", 0.1516, 0.104, 0.9138], ["O", 0.4533, 0.9431, 0.1998], ["O", 0.7878, 0.0504, 0.2412], ["O", 0.2876, 0.9611, 0.9356], ["Ba", 0.1515, 0.5522, 0.0365], ["O", 0.1305, 0.2731, 0.0794], ["O", 0.6554, 0.6818, 0.0143], ["O", 0.9742, 0.1853, 0.3446], ["Ba", 0.6995, 0.4435, 0.2888], ["Al", 0.9818, 0.5378, 0.6929], ["O", 0.2632, 0.6106, 0.8791], ["O", 0.8778, 0.8184, 0.1052], ["O", 0.7764, 0.6463, 0.4173], ["Al", 0.2135, 0.3787, 0.6727], ["O", 0.0995, 0.8495, 0.2073], ["O", 0.9355, 0.4663, 0.0554], ["Ba", 0.2028, 0.5928, 0.4913], ["O", 0.0122, 0.6946, 0.3732], ["Al", 0.7402, 0.8726, 0.7008], ["Ba", 0.8641, 0.6649, 0.9693], ["O", 0.24, 0.7838, 0.3865], ["Ba", 0.9036, 0.3295, 0.5315], ["O", 0.3629, 0.5244, 0.3755], ["O", 0.563, 0.1087, 0.5042], ["Ba", 0.1389, 0.0788, 0.2153], ["Ba", 0.0026, 0.3327, 0.8754], ["O", 0.6179, 0.4112, 0.8525], ["Al", 0.5172, 0.0467, 0.628], ["O", 0.9684, 0.5718, 0.5565], ["Ba", 0.4161, 0.3039, 0.8335], ["O", 0.8396, 0.2902, 0.1931], ["O", 0.4116, 0.642, 0.1592], ["O", 0.4959, 0.1465, 0.7198], ["O", 0.6792, 0.4057, 0.0819], ["O", 0.7191, 0.7811, 0.8122], ["Ba", 0.9961, 0.8143, 0.5916], ["Al", 0.6508, 0.3294, 0.9666], ["Ba", 0.4888, 0.0093, 0.8919], ["Al", 0.6257, 0.2418, 0.4654], ["O", 0.2179, 0.3586, 0.54], ["Al", 0.1346, 0.7423, 0.2997], ["Ba", 0.72, 0.2323, 0.7531], ["O", 0.1781, 0.1079, 0.4224], ["O", 0.3461, 0.3729, 0.9979], ["O", 0.6508, 0.918, 0.9908], ["Ba", 0.4106, 0.9064, 0.4021], ["Al", 0.6804, 0.7211, 0.4906], ["O", 0.3346, 0.4734, 0.7024], ["Ba", 0.6005, 0.7974, 0.1787], ["O", 0.9658, 0.9607, 0.4375]]}, "run_times": ["r²SCAN and HSE06 on the channel's crystal in our DFT code (4 atoms): 11 s on 16 vCPUs (Intel Xeon).", "melt and quench of the insulator on the channel with PET-MAD, 10 runs (287 atoms): 1,217 to 4,203 s each on 16 vCPUs (AMD EPYC).", "r²SCAN relaxation of the stack in our DFT code, 10 runs (377 atoms): 624 to 1,492 s each on 16 vCPUs (AMD EPYC, Intel Xeon).", "melt, quench and vibrations of the glass with PET-MAD, on its energy's gradient, 6 runs (99 atoms): 3,302 to 3,413 s each on 4 vCPUs (AMD EPYC).", "r²SCAN relaxation of the glass in our DFT code, 6 runs (99 atoms): 122 to 548 s each on 16 vCPUs (AMD EPYC).", "levels of the glass in our DFT code, once with HSE06 and twice with dielectric-dependent PBE0, 6 runs (99 atoms): 200 to 406 s each on 16 vCPUs (AMD EPYC)."]}